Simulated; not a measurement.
{"formula": "TlMgIO6", "space_group": "P312", "property": "band gap", "method": {"name": "HSE06, without phonons or spin–orbit coupling, but for the values that name the coupling", "program": "dft", "known_error": "In our tests on 150 semiconductors to which it gave 1 to 4 eV, HSE06 missed the measured gap by 0.3 eV on average, and was up to about 1 eV too narrow in ionic ones."}, "notes": ["HSE06's band edges were sought on its k-mesh, at points where the ground state's bands lie at or near their edges, and where its own levels pointed to a narrower gap. So a place that symmetry doesn't fix is usually taken from those bands, and is only rough.", "The change that spin–orbit coupling makes to the gap is from HSE06 made self-consistent with it.", "In our tests on five halides of Tl or Pb, HSE06's gap with the coupling was 0.4 to 1.0 eV narrower than the measured one.", "Coordinates of k are in the reciprocal axes of the conventional cell."], "structure": {"cell": {"a": 5.185, "c": 4.689}, "sites": [["Tl", "1a", 0, 0, 0], ["Mg", "1d", "1/3", "2/3", 0.5], ["I", "1f", "2/3", "1/3", 0.5], ["O", "6l", 0.374, 0.023, 0.7237]], "relaxed_in": "r²SCAN", "starting_structure": "a guess, made by putting other elements into another crystal's structure, and relaxing or resizing it with learned potentials"}, "values": {"band_gap_eV": 1.91, "gap_type": "indirect", "valence_top_at": "near k = (0.67, −0.33, 0.17)", "conduction_bottom_at": "Γ", "least_direct_gap_eV": 2.28, "least_direct_gap_at": "Γ", "band_gap_with_spin_orbit_eV": 1.9, "least_direct_gap_with_spin_orbit_eV": 2.29}, "ground_state": {"method": "r²SCAN", "program": "dft", "energy_above_hull_meV_per_atom": 0, "band_gap_eV": 0.89, "band_gap_with_spin_orbit_eV": 0.9, "magnetic_order": "none"}, "run_times": {"this_property": ["HSE06 single point with band energies, 2 runs (9 atoms): 12 s (4×4×4 k-mesh, bands at 2 k-points) and 19 s (150 k-points, bands at 3 k-points) on 16 vCPUs.", "HSE06+SOC single point with band energies (9 atoms, 4×4×4 k-mesh, bands at 2 k-points): 2.0 min on 16 vCPUs (Intel Xeon).", "Together these used 41 vCPU-minutes."]}}